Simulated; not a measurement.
{"formula": "EuO", "space_group": "Fm-3m", "property": "sound speeds, the Debye temperature, and rough estimates of the thermal conductivity", "method": {"name": "Christoffel's equation for sound, starting from the crystal as relaxed in r²SCAN+D3", "program": "dft", "run_in": "r²SCAN+D3", "by_quantity": ["Debye temperature, longitudinal speed of sound, transverse speed of sound: r²SCAN+D3, from the elastic constants"], "in_general": "The elastic constants, from strained cells in the ground state's own method, give the speeds and the Debye temperature. Cahill's model gives the conductivity of a glass, and Slack's formula a rough one for the crystal, with no scattering calculated and the anharmonicity guessed from Poisson's ratio. In our test on 51 measured crystals, with r²SCAN's elastic constants, Slack's was typically off by a factor of 2.6, either way. The ground state's own program gives the stresses. Our own scripts fit the elastic constants to them, and apply the published formulas.", "caveats": ["The ground state's runs didn't search the filling of the open d or f shell, so a state of lower energy, perhaps with a gap, may have been missed."]}, "values": {"longitudinal_sound_speed_of_a_polycrystal_in_km/s": 4.75, "shear_sound_speed_of_a_polycrystal_in_km/s": 2.77, "Debye_mean_of_the_sound_speeds_in_km/s": 3.05, "highest_sound_speed_in_any_direction_in_km/s": 5.1, "lowest_sound_speed_in_any_direction_in_km/s": 2.51, "acoustic_impedance_of_a_polycrystal_in_MRayl": 41.8, "Debye_temperature_from_the_elastic_constants_in_K": 362, "least_lattice_thermal_conductivity_at_300_K_by_Cahill's_model_in_W/(m_K)": 0.83, "lattice_thermal_conductivity_at_300_K_by_Slack's_formula_in_W/(m_K)": null}, "structure": {"cell": {"a": 5.026}, "sites": [["Eu", "4a", 0, 0, 0], ["O", "4b", 0.5, 0.5, 0.5]], "relaxed_in": "r²SCAN+D3", "starting_structure": "a measured one from the Crystallography Open Database"}, "notes_on_the_results": {"notes": ["Sound, from the elastic constants by the DFT code's r²SCAN+D3: in a polycrystal 4.75 km/s lengthwise and 2.77 in shear, from a bulk modulus of 109 GPa, a shear modulus of 67.3 GPa and a density of 8.79 g/cm³. Its acoustic impedance is 41.8 MRayl.", "The three waves' speeds in km/s are 5.10, 2.51 and 2.51 along a. Over all directions they range from 2.51 to 5.10.", "Debye temperature: 362 K, from a mean speed of 3.05 km/s, which is over the single crystal's directions and weights the slowest waves most.", "Cahill's model gives 0.83 W/(m K) at 300 K for the conductivity that its lattice would have as a glass, which is roughly the least that it could have.", "In r²SCAN+D3 it is a metal, whose electrons carry and scatter heat, so Slack's estimate is left out."]}, "run_times": {"this_calculation": ["r²SCAN+D3 relaxation in a fixed cell for the elastic constants, 3 runs (2 atoms, 23×23×23 k-mesh, spin-polarised, 1 step): 12 to 34 s each on 16 vCPUs (Intel Xeon), summing to 74 s."]}}